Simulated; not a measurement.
{"formula": "Rb2TbHoTe4", "space_group": "P2/m", "property": "effective masses", "method": {"name": "r²SCAN+rVV10 without spin–orbit coupling or phonons, as the bare bands' conductivity masses, averaged over each edge's carriers at 300 K", "program": "Our DFT code and BoltzTraP2 26.3.1", "known_error": "We have no test with 4f electrons in the core, and in our tests against HSE06 with spin–orbit coupling, r²SCAN's mean masses were 8% off for the electrons of 12 semiconductors and 13% off for the holes of nine, which were mostly too light."}, "notes": ["A carrier's mass is the harmonic mean over directions.", "The distance to the next band is the least at one k-point, among the states within 0.1 eV of the edge.", "Spin–orbit coupling on its heavy atoms can change the masses markedly.", "Real 4f levels, which are left out, can lie within the gap, and then take the place of a band edge.", "Spin–orbit coupling splits a degenerate valence top, and can make the holes' density-of-states mass lighter.", "Coordinates of k are in the reciprocal axes of the conventional cell.", "The remaining notes are on the crystal's structure and ground state.", "Tb and Ho are calculated as trivalent, with their 4f electrons held in the core, so those moments and levels are left out. Their PAW files are pslibrary's, regenerated with an added f projector that was set by agreement with VASP.", "The gap in r²SCAN+rVV10 is typically 20 to 30% too narrow, by our tests.", "With spin–orbit coupling a gap in r²SCAN+rVV10 is usually too narrow, so it needn't be nearer the real one than the gap without.", "The ground state's values with spin–orbit coupling are our DFT code's without it, plus the changes that VASP finds in r²SCAN, since our DFT code can't add it with our PAW files that hold 4f electrons in the core."], "caution": "The crystal's structure or ground state is in some doubt; see the notes after the results.", "values": {"electron_mass_mₑ": 0.49, "electron_masses_by_direction_mₑ": {"along b": 0.42, "at 2° from a": 0.43, "at 2° from the normal to the ab plane": 0.72}, "electron_density_of_states_mass_mₑ": 1.2, "effective_density_of_conduction_states_at_300_K_per_cm3": 3.2e+19, "conduction_bottom_at": "zone-boundary point k = (0.5, 0.5, −0.5)", "distance_to_the_next_conduction_band_eV": 0.01, "hole_mass_mₑ": 0.52, "hole_masses_by_direction_mₑ": {"along b": 0.37, "along a": 0.37, "normal to the ab plane": 2.5}, "hole_density_of_states_mass_mₑ": 1.0, "effective_density_of_valence_states_at_300_K_per_cm3": 2.7e+19, "valence_top_at": "Γ", "distance_to_the_next_valence_band_eV": 0.0}, "structure": {"cell": {"a": 7.753, "b": 4.476, "c": 8.821, "beta": 107.03}, "sites": [["Rb", "1a", 0, 0, 0], ["Rb", "1e", 0.5, 0.5, 0], ["Tb", "1f", 0, 0.5, 0.5], ["Ho", "1g", 0.5, 0, 0.5], ["Te", "2m", 0.2359, 0, 0.702], ["Te", "2n", 0.2682, 0.5, 0.2989]], "relaxed_in": "r²SCAN+rVV10", "starting_structure": "a calculated one from the Alexandria database"}, "ground_state": {"method": "r²SCAN+rVV10", "program": "our DFT code", "energy_above_hull_meV_per_atom": 0, "magnetic_order_without_4f_moments": "none"}, "notes_on_the_results": {"notes": ["The conduction band comes within 0.02 eV of its bottom at Γ too.", "Two bands meet at the valence top, to within 5 meV.", "The remaining notes are on the crystal's structure and ground state.", "The ground state's band edges weren't searched for again with spin–orbit coupling, so its gap with that may be too wide."]}, "run_times": {"this_property": ["Our DFT code, r²SCAN+rVV10 single point with band energies (8 atoms, 32 k-points, bands at 52 k-points): 22 s on 4 vCPUs (Intel Xeon).", "Our DFT code, r²SCAN+rVV10 single point with band energies, 5 runs (8 atoms, 32 k-points): from 6 s (bands at 256 k-points) to 30 s (bands at 320 k-points) on 16 vCPUs, summing to 71 s.", "BoltzTraP2, band interpolation and Boltzmann transport (8 atoms, 5 bands, 813 irreducible k-points): 41 s on 4 vCPUs (AMD EPYC).", "Together these used 23 vCPU-minutes."]}}